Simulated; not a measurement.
{"formula": "Tl2SrPuS4", "space_group": "P2/m", "property": "relaxed structure and formation energy", "method": {"name": "r²SCAN+rVV10", "program": "dft", "known_error": "On compounds of Pa to Cm in our tests, with or without rVV10, it missed over 50 measured formation enthalpies by 0.07 to 0.08 eV per atom and 147 volumes by 2.2% on average."}, "notes": ["A learned potential took the relaxation's first steps, and DFT finished it. No distortion of lower symmetry was looked for, except any that an order of spins or orbitals brings, so the crystal may be unstable against one.", "The values with spin–orbit coupling rest on a further run, with no atom moved and the spins started along c. All the others leave it out. With Pa to Cm we haven't tested the coupling's effect on the formation energy against measurement, and it can differ much between functionals and between programs.", "The hull is built from a list of measured and predicted phases of these elements, in the same method. Most of those were relaxed by a learned potential and then loosely by DFT, which in a few left the potential's cell as it was.", "In our tests the cohesive energies of Th to Cm missed by up to 1 eV per atom.", "Without spin–orbit coupling, which lowers free atoms of Tl, Pb, Bi and Po, the cohesive energy is too high.", "The density takes Pu's mass number as 244.", "A label such as Tl1 counts that element's sites, in the structure's order.", "Our list of phases has no other structure of this formula, so none was compared.", "A partly filled 5f shell has several states in r²SCAN, and a calculation can end in one that is up to 0.1 eV per atom above the lowest, with another gap and another ranking of the magnetic orders.", "The moments on plutonium are the spins alone, without the orbital moment, which opposes the spin and is usually as large or larger. The real moments on plutonium, and their order, may be quite different, or they may vanish. With five 5f electrons plutonium's real moment is about 1 μB at most, and with six it is zero, so a larger spin here doesn't mean a larger real moment.", "Plutonium has no stable isotope, so this crystal is radioactive.", "r²SCAN+rVV10 can choose the wrong magnetic order, or give one to a crystal that really has none."], "values": {"formation_energy_eV_per_atom": -1.457, "energy_above_hull_meV_per_atom": 37, "cohesive_energy_eV_per_atom": 4.29, "band_gap_eV": 0.26, "gap_is_direct": false, "least_direct_gap_eV": 0.47, "density_g_per_cm3": 6.58, "volume_Å3_per_atom": 27.4, "magnetic_order": "antiferromagnetic", "kind_of_order_is_decided_in_this_method": true, "net_moment_μB_per_formula_unit": 0.0, "formation_energy_with_spin_orbit_eV_per_atom": -1.427, "band_gap_with_spin_orbit_eV": 0.24, "dimensions_of_bonding": 3, "is_polar": false, "nearest_neighbours_Å": {"Pu–S": 2.66, "Sr–S": 2.94, "Tl–S": 3.13}, "neighbours": {"Tl1": "6 S (4 at 3.30 and 2 at 3.38 Å) [TlS₆ octahedron, angles 78 to 102°]", "Tl2": "6 S (2 at 3.13 and 4 at 3.14 Å) [TlS₆ octahedron, angles 75 to 105°]", "Sr": "6 S (4 at 2.94 and 2 at 2.95 Å) [SrS₆ octahedron, angles 81 to 99°]", "Pu": "6 S (2 at 2.66 and 4 at 2.76 Å) [PuS₆ octahedron, angles 82 to 98°]", "S1": "1 Pu at 2.66 Å, 2 Sr at 2.94 Å and 3 Tl (2 at 3.14 and 1 at 3.38 Å)", "S2": "2 Pu at 2.76 Å, 1 Sr at 2.95 Å and 3 Tl (1 at 3.13 and 2 at 3.30 Å)"}, "lowest_mixture_of_other_formulas": [{"formula": "Tl4PuS4", "space_group": "C2/m", "share_of_atoms": 0.54, "formation_energy_eV_per_atom": -0.936, "structure_is_from": "Alexandria"}, {"formula": "SrS", "space_group": "Fm-3m", "share_of_atoms": 0.25, "formation_energy_eV_per_atom": -2.489, "structure_is_from": "the Materials Project"}, {"formula": "Pu3S5", "space_group": "Pnma", "share_of_atoms": 0.12, "formation_energy_eV_per_atom": -2.043, "structure_is_by_analogy": true}, {"formula": "TlPu2S6", "space_group": "Immm", "share_of_atoms": 0.09, "formation_energy_eV_per_atom": -1.349, "structure_is_by_analogy": true}], "energy_above_that_mixture_meV_per_atom": 37}, "structure": {"cell": {"a": 7.191, "b": 4.154, "c": 7.72, "beta": 108.13}, "sites": [["Tl", "1a", 0, 0, 0], ["Tl", "1e", 0.5, 0.5, 0], ["Sr", "1f", 0, 0.5, 0.5], ["Pu", "1g", 0.5, 0, 0.5], ["S", "2m", 0.2661, 0, 0.7076], ["S", "2n", 0.2868, 0.5, 0.2973]], "relaxed_in": "r²SCAN+rVV10", "before_relaxation": {"source": "a calculated one from the Alexandria database", "space_group": "P2/m", "cell": {"a": 7.274, "b": 4.181, "c": 7.773, "beta": 107.99}, "sites": [["Tl", "1a", 0, 0, 0], ["Tl", "1e", 0.5, 0.5, 0], ["Sr", "1f", 0, 0.5, 0.5], ["Pu", "1g", 0.5, 0, 0.5], ["S", "2m", 0.2661, 0, 0.7054], ["S", "2n", 0.2912, 0.5, 0.3016]]}}, "notes_on_the_results": {"notes": ["Through its 6 S, Tl1 shares edges with 6 Tl, 4 Sr and 2 Pu, and corners with 6 Pu. Through its 6 S, Tl2 shares edges with 6 Tl, 2 Sr and 4 Pu, and corners with 6 Sr. Through its 6 S, Sr shares edges with 6 Tl, 2 Sr and 4 Pu, and corners with 6 Tl. Through its 6 S, Pu shares edges with 6 Tl, 4 Sr and 2 Pu, and corners with 6 Tl.", "The formation energy is relative to hcp Tl, fcc Sr (ferromagnetic in r²SCAN+rVV10, unlike the real metal; the moments lower that metal by about 8 meV per Sr atom), distorted δ-Pu (not its usual form, antiferromagnetic in r²SCAN+rVV10, unlike the real metal) and orthorhombic S₈.", "Its gap is called direct or indirect in the zone of the magnetic cell, which is twice as large as the crystal's primitive cell and folds its bands. r²SCAN puts the filled 5f levels of plutonium too high and the empty ones too low, so the real gap may be much wider than r²SCAN's.", "Spin–orbit coupling changes the gap by at most a third, and on average narrows the direct gaps by under a third of the least one, so the bands are taken not to be inverted by it."]}, "run_times": {"relaxation_and_ground_state": ["The learned potential PET-OMat, first guess at the structure, which DFT may not use (8 atoms): 17 s on 4 vCPUs (Intel Xeon).", "r²SCAN+rVV10 single point (8 atoms, 48 k-points, spin-polarised): 55 s on 4 vCPUs (Intel Xeon).", "r²SCAN+rVV10 single point, 13 runs (spin-polarised): from 19 s (8 atoms, 200 k-points, light settings) to 56 s (8 atoms, 256 k-points) on 16 vCPUs, summing to 6.4 min.", "r²SCAN+rVV10 relaxation, 4 runs (spin-polarised): from 1.8 min (8 atoms, 384 k-points, 3 steps) to 2.1 min (16 atoms, 192 k-points, 4 steps) on 16 vCPUs (Intel Xeon), summing to 7.8 min.", "r²SCAN+rVV10 single point with band energies, 3 runs (16 atoms, spin-polarised): from 38 s (30 k-points, bands at 13 k-points) to 99 s (192 k-points, bands at 121 k-points) on 16 vCPUs (Intel Xeon), summing to 3.8 min.", "r²SCAN+rVV10+SOC single point with band energies, 2 runs (16 atoms, 30 k-points): 3.4 min (bands at 13 k-points) and 13 min (with a search for the band edges over many further k-points) on 16 vCPUs (Intel Xeon).", "Together these used 9.3 vCPU-hours."]}}